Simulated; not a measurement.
{"formula": "Zn2P2S6", "space_group": "P-1", "property": "refractive index and optical absorption", "method": {"name": "r²SCAN+rVV10 by independent particles, moved to HSE06's gap, without excitons, local fields, phonons or spin–orbit coupling", "program": "dft", "known_error": "In our tests on 54 crystals with direct gaps over 1.2 eV, it missed the refractive index measured below the gap by 3% on average, while Abbe numbers were about a quarter too high, and absorption near the edge was often only half the measured."}, "notes": ["Local fields would lower the index and the absorption most for light polarised perpendicular to its layers. In our tests on four layered semiconductors, that index less the one within the layers was 0.2 to 0.6 too high, so a large birefringence may be half the real one, and a small one many times too small or of the wrong sign.", "The onsets share the error of HSE06's gap. In our tests on 150 semiconductors to which it gave 1 to 4 eV, HSE06 missed the measured gap by 0.3 eV on average, and was up to about 1 eV too narrow in ionic ones.", "Coordinates of k are in the reciprocal axes of the conventional cell.", "The remaining notes are on the crystal's structure and ground state.", "The gap in r²SCAN+rVV10 is typically 20 to 30% too narrow, by our tests."], "structure": {"cell": {"a": 5.964, "b": 6.075, "c": 7.211, "alpha": 99.45, "beta": 104.28, "gamma": 118.54}, "sites": [["Zn", "2i", 0.1631, 0.2561, 0.3784], ["P", "2i", 0.4621, 0.9334, 0.3346], ["S", "2i", 0.0854, 0.854, 0.19], ["S", "2i", 0.2476, 0.7691, 0.7253], ["S", "2i", 0.5046, 0.3922, 0.7094]], "relaxed_in": "r²SCAN+rVV10", "starting_structure": "a calculated one from the Alexandria database"}, "values": {"refractive_index_at_long_wavelengths": 2.4, "electronic_permittivity": 5.78, "refractive_index_at_589_nm": 2.52, "refractive_index_at_589_nm_by_polarisation": {"nearly perpendicular to the ab plane": 2.29, "at 38° from b": 2.59, "at 14° from a": 2.65}, "birefringence_at_long_wavelengths": 0.314, "birefringence_at_589_nm": 0.356, "abbe_number": 17, "onset_of_direct_absorption_at_1_per_μm_eV": 4.06, "onset_above_band_gap_eV": 0.29, "onset_of_direct_absorption_at_10_per_μm_eV": 4.3, "direct_absorption_at_589_nm_per_μm": 0, "efficiency_of_an_ideal_solar_cell_0.5_μm_thick_by_direct_absorption_percent": 0.0}, "ground_state": {"method": "r²SCAN+rVV10", "program": "dft", "energy_above_hull_meV_per_atom": 1, "magnetic_order": "none"}, "notes_on_the_results": {"notes": ["Every transition is moved up by 0.67 eV, which makes the least direct gap 3.93 eV, as in HSE06. The band gap in HSE06 is 3.77 eV, and without phonons nothing is absorbed between the two.", "The transition across r²SCAN+rVV10's least direct gap, at the zone-boundary point k = (0.5, 0, −0.5), is weak: its Kane energy 2|p|²/m is 0.31 eV, as a mean over polarisations. The first transition at that point whose mean Kane energy is 1 eV or more lies 0.64 eV higher.", "Some polarisation reaches 1 per μm at 4.05 eV, and at 4.15 eV all of them do, a spread of 0.10 eV. The first polarisation lies at 25° from c and the last at 54° from a, 86° apart.", "Up to 11 eV, the mean ε₂, smoothed by 0.1 eV, has a peak of 10 at 5.4 eV."]}, "run_times": {"this_property": ["HSE06 single point with band energies (10 atoms, 36 k-points, bands at 10 k-points): 13 s on 16 vCPUs (AMD EPYC).", "r²SCAN+rVV10 single point with independent-particle optics (10 atoms, 100 k-points, 76 bands, k·p interpolation between the k-points): 19 s on 16 vCPUs (AMD EPYC).", "r²SCAN+rVV10 single point with independent-particle optics (10 atoms, 100 k-points, 1 k-point for the optics, 19 empty bands): 12 s on 16 vCPUs (AMD EPYC).", "Together these used 12 vCPU-minutes."]}}